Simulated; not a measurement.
{"step": "CH3N* → CH2N* + H*", "face": "θ-CuAl₂(101)", "about": "Part of a network of reactions for the thermal atomic layer deposition of CuAl2 on itself. The slab was cut from the crystal at rev-vdW-DF2's lattice (a = 6.044, c = 4.870 Å), and is 6.3 Å thick, with its lowest 42% of atoms held and Al and Cu outermost. In rev-vdW-DF2 its surface energy is 20% above that of the lowest face that was tried, (001), at chemical potentials midway between those of the film's equilibria with its two neighbouring solids. In rev-vdW-DF2's tests of this slab with Cl, CO and an adatom, a finer k-mesh than the energies' moved an energy of adsorption by up to 0.03 eV (2.5%), a wider cell (where the site was the same) by 0.01 eV (1.1%), and more held layers by 0.11 eV (10.4%), where the percentages are of those energies' mean size. By rev-vdW-DF2's static energies this ending would take up more Al even at the film's Al-poor limit, so a lone fragment here binds to a face that would probably be partly covered. The film is taken to be this form of the crystal, though it may grow in another, or be amorphous.", "method": "Plane-wave PAW DFT in our DFT code. rev-vdW-DF2 made the structures and vibrations, from starts that learned potentials proposed, and r²SCAN+rVV10, optB88-vdW and RPBE are single points on those structures. optB88-vdW is close kin to rev-vdW-DF2, so their agreement shows little, and RPBE has no dispersion, so it binds large fragments too weakly. A star marks what is adsorbed. Each fragment is alone in its cell on a clean face, where a film that grows is crowded and rough. Energies are electronic, with no zero-point energy unless they say so. The slab is Al48Cu24, with its lowest 30 atoms held, in a cell of 1.41 nm² by 22.5 Å, with a dipole correction. Its k-mesh is 2×2 shifted for structures and 3×3 shifted for energies, which are extrapolated from a Gaussian smearing of 0.2 eV. Each energy had a search for lower electronic states. rev-vdW-DF2's also tested for a magnet, and the other methods have spin only where it found one. Wavenumbers are with the slab held still, so by the reduced mass the stretch of a bond to one of its atoms is too low, by up to about half where that atom is much the lighter. Reactants and products are each at their lowest found, and apart, from runs that aren't among those timed here. Atoms count as bonded within 1.22 times the sum of their covalent radii plus 0.1 Å, and hollows of different stacking aren't told apart.", "search": "The learned potential PET-MAD began 18 scans and 40 guesses with the bonds half made, and refined the lowest, which it also tried at 24 other places. Another learned potential climbed from 32 copies of the lowest tops. DFT tried 4 of the lowest paths, and a lower one may exist. Moves between sites and conformers are taken to be faster than the step. One calculator jumped between all these structures, which is the likely cause of any warning on its trajectory's energy.", "known_errors": ["Against 15 barriers of small molecules on Ru, Rh, Ir and NiAl, derived from measurements (three are those of functionals that match molecular beams, one of them RPBE), the mean absolute error was 0.41 eV (46% of the mean size) in rev-vdW-DF2, 0.50 (55%) in r²SCAN+rVV10, 0.35 (39%) in optB88-vdW and 0.16 (18%) in RPBE. On average rev-vdW-DF2 put the 7 from the gas 0.56 eV (77%) too low, the 5 splittings on the surface 0.29 eV (31%) too low and the 3 recombinations 0.28 eV (22%) too high. In rev-vdW-DF2, 29 differences between them of over 0.2 eV (0.87 on average) were 58% off, and 86% had the right sign. So rev-vdW-DF2 missed our pass mark (0.2 eV and 25%, with differences under 50% off and 85% right in sign). RPBE met it. Trends between faces are barely tested. No measured case had a halogen, a precursor or a large ligand, or was on Mo or a silicide.", "A random 162 steps were searched again on PET-MAD alone, about three times as hard and from another seed. In rev-vdW-DF2 its top was over 0.1 eV lower (about 14% of a typical barrier) in 24, and that much higher in 11. Only 10 of the lower ones were converged saddles that lead to the products, and those were at most 0.5 eV lower.", "As a test of the program alone, VASP made r²SCAN+rVV10 single points on the same structures for 1099 steps of smaller fragments without spin. Its barriers differed from our DFT code's by a mean 0.004 eV (0.6% of their mean size), and by at most 0.03."], "outcome": "The top is a saddle that was converged on DFT's forces, with a negative curvature along its mode. DFT relaxations from its two sides gave the structures before and after it. Those could stop at 0.05 eV/Å, so either may be a shelf and no true minimum.", "top_above_the_reactants_eV": {"rev-vdW-DF2": 1.36, "r²SCAN+rVV10": 1.42, "optB88-vdW": 1.41, "RPBE": 1.48, "range": "0.12 eV, 8% of their mean size (0.06 eV without RPBE)"}, "reaction_energy_eV": {"rev-vdW-DF2": 0.56, "r²SCAN+rVV10": 0.41, "optB88-vdW": 0.55, "RPBE": 0.98, "range": "0.57 eV, 91% of their mean size (0.15 eV without RPBE)", "signs": "agree"}, "rates": {"about": "By transition-state theory, at kT/h over the highest in free energy of the top and the two sides, with no tunnelling, diffusion or count of equivalent paths. Where two fragments meet, a constant is per site, and is to be multiplied by both coverages. The adsorbate's atoms vibrate harmonically on a rigid slab, with imaginary modes and those under 50 cm⁻¹ raised to that, which understates the entropy of what is loosely bound.", "°C": [200, 300, 400], "forward": {"rev-vdW-DF2_zero_point_change_to_the_top_eV": -0.19, "rev-vdW-DF2_prefactor_over_the_top_at_300_°C_per_s": "3.0e+12", "log10_rate_constant_per_s": {"rev-vdW-DF2": [0.0, 2.2, 3.8], "r²SCAN+rVV10": [-0.7, 1.7, 3.3], "optB88-vdW": [-0.6, 1.8, 3.4], "RPBE": [-1.3, 1.2, 2.9], "range": [1.3, 1.0, 0.9], "range_without_RPBE": [0.7, 0.5, 0.5]}}, "backward": {"rev-vdW-DF2_zero_point_change_to_the_top_eV": -0.04, "rev-vdW-DF2_prefactor_over_the_top_at_300_°C_per_s": "1.6e+13", "log10_rate_constant_per_s": {"rev-vdW-DF2": [5.1, 6.5, 7.6], "r²SCAN+rVV10": [2.7, 4.6, 5.9], "optB88-vdW": [4.4, 6.0, 7.1], "RPBE": [8.3, 9.2, 9.9], "range": [5.6, 4.6, 4.0], "range_without_RPBE": [2.4, 1.9, 1.7]}}}, "in_rev-vdW-DF2": {"apart": {"CH3N*": "N to 2 Al and 1 Cu", "CH2N*": "C to 1 Al; N to 3 Al", "H*": "H to 1 Al and 1 Cu"}, "along_the_path": {"before": {"eV_against_the_top_on_the_structures_mesh": -1.14, "parting_C1–H3_Å": 1.1, "bonded": "N to 3 Al"}, "top": {"eV_against_the_top_on_the_structures_mesh": 0.0, "parting_C1–H3_Å": 1.67, "bonded": "H to 1 Al and 1 Cu; N to 2 Al"}, "after": {"eV_against_the_top_on_the_structures_mesh": -0.35, "parting_C1–H3_Å": 3.11, "bonded": "H to 1 Al and 1 Cu; N to 2 Al"}}, "at_the_top": {"bonds_to_the_slab_Å": {"H3–Cu(s)": [1.75], "H3–Al(s)": [2.01], "N5–Al(s)": [1.92, 1.93]}, "own_bonds_Å": {"C1–H2": 1.1, "C1–H4": 1.1, "C1–N5": 1.33}, "bader_charge_e": -1.54, "bader_charges_e": {"C1": 0.49, "H2": 0.04, "H3": -0.35, "H4": 0.04, "N5": -1.75}, "work_function_eV": {"clean": 4.6, "with_it": 4.36}, "d_band_centre_of_the_bonded_atoms_when_clean_eV": -3.3, "largest_move_of_a_slab_atom_Å": 0.35, "wavenumbers_cm-1": "780i 189 215 321 387 473 525 826 909 1136 1148 1325 1466 2943 3021", "structure_Å": "C1 0.00 0.00 1.71; H2 0.07 0.94 2.28; H3 1.42 0.36 0.90; H4 0.41 -0.89 2.21; N5 -0.93 -0.14 0.76; Cu(s) 2.59 -0.22 -0.25; Al(s) 1.50 2.08 -0.13; Al(s) -1.42 1.28 -0.44; Al(s) -1.53 -1.79 0.00"}}, "run_times": ["a search for a fragment's poses with the learned potential PET-MAD (77 atoms): 161 s on 16 vCPUs (AMD EPYC).", "a search for a step's saddles with the learned potential PET-MAD (77 atoms): 405 s on 16 vCPUs (Intel Xeon).", "rev-vdW-DF2 search for a saddle and its ends in our DFT code, with the learned potential PET-MAD choosing the steps, 2 runs (77 atoms): 866 to 1,000 s each on 16 vCPUs (AMD EPYC, Intel Xeon).", "rev-vdW-DF2 relaxation of a slab in our DFT code (72 atoms): 53 s on 16 vCPUs (Intel Xeon).", "rev-vdW-DF2 single point on a slab in our DFT code, with a search for lower electronic states, 3 runs (72 to 77 atoms): 18 to 276 s each on 16 vCPUs (AMD EPYC, Intel Xeon).", "r²SCAN+rVV10 single point on a slab in our DFT code, with a search for lower electronic states, 2 runs (72 to 77 atoms): 108 to 152 s each on 16 vCPUs (AMD EPYC, Intel Xeon).", "optB88-vdW single point on a slab in our DFT code, with a search for lower electronic states, 2 runs (72 to 77 atoms): 28 to 89 s each on 16 vCPUs (AMD EPYC, Intel Xeon).", "RPBE single point on a slab in our DFT code, with a search for lower electronic states, 2 runs (72 to 77 atoms): 21 to 63 s each on 16 vCPUs (AMD EPYC, Intel Xeon).", "searches for saddles and their ends with a learned potential, and not DFT (77 atoms): 23 s on one shared H100.", "rev-vdW-DF2 force constants of an adsorbate by finite differences in our DFT code (77 atoms): 368 s on 16 vCPUs (AMD EPYC)."]}